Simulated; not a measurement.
{"material": "BiAl₀.₂₅Ga₀.₇₅O₃/Ba₀.₅Ca₀.₅SnO₃ on K₀.₅Ag₀.₅Ta₀.₅Sb₀.₅O₃(001)", "family": "junctions of perovskite oxides", "design": {"substrate": "K0.5Ag0.5Ta0.5Sb0.5O3", "face": "001", "first": "BiAl0.25Ga0.75O3", "second": "Ba0.5Ca0.5SnO3"}, "junction": "BiAl₀.₂₅Ga₀.₇₅O₃/Ba₀.₅Ca₀.₅SnO₃ on K₀.₅Ag₀.₅Ta₀.₅Sb₀.₅O₃(001)", "structure": "perovskite", "substrate": "K₀.₅Ag₀.₅Ta₀.₅Sb₀.₅O₃", "face": "(001)", "method": {"program": "dft", "version": "0.2.0 for most permittivities and relaxations of superlattices", "settings": "PAW at 520 eV. Each layer is relaxed in r²SCAN as a strained bulk crystal. Its band edges are those of a dielectric-dependent hybrid, which is PBE0 with its share of exact exchange set once to the inverse of the layer's electronic permittivity in r²SCAN. r²SCAN adds the shifts from a finer k-mesh and from spin–orbit coupling. The potentials at the atoms of an r²SCAN superlattice line up the two layers, whose middles are held while the interfaces relax, and the barriers are the mean of its two interfaces'."}, "check_against_measurements": {"summary": "The barrier for holes was compared with five measured junctions (Schafranek et al., 2011; Treske et al., 2015; Baniecki et al., 2017; Kim et al., 2019; Hoffmann et al., 2026), which are too few for a verdict. Two of the five are photoemission values that their authors think 0.3 and 0.4 eV too small, and two more junctions were left out since laboratories disagree. Its mean error was 0.58 eV in a value, more than the measured values' mean size of 0.34 eV, and 0.43 eV in a change between two junctions, which beats predicting no change (0.73 eV) only through one of the five. Two barriers calculated as 1.1 eV were measured as 0.16 and 0.30 eV, and one calculated as −0.54 eV as 0.15 eV. HSE06, which hadn't been chosen beforehand, did better on the same five, with 0.37 eV in a value and 0.16 eV in a change. The barrier for electrons did worse than predicting no change, with a mean error of 1.2 eV on six junctions, whose values were derived from valence offsets and gaps, or from tunnelling fits that their authors call underestimates (Kim et al., 2017 and 2019; Cho et al., 2021). Alloys and the gaps are unchecked.", "properties": {"barrier for holes": {"bar": "missed, with too few cases, an error in a change of 0.43 eV, against a bar of 0.35 and 0.73 for predicting no change, and an error in a value of 0.58 eV, against a bar of 0.17", "least_change_taken_as_resolved": "0.75 eV"}}, "failed": {"barrier for electrons": "an error in a change of 0.83 eV, against a bar of 0.13 and 0.27 for predicting no change"}}, "warnings": "An alloy is one small ordered cell, the interfaces are undoped, and the atoms don't vibrate. Whether a layer could be grown, or would relax its strain, separate or take another structure, is untested. Each bulk layer keeps a centre of inversion, so a ferroelectric is calculated unpolarised. The superlattice's free planes can polarise. In five junctions with a titanate, barring their moves in the plane changed the r²SCAN line-up by up to 0.05 eV. Relaxed in the DFT code's r²SCAN, eleven alloys' lattice constants lay from 0.1% below to 0.8% above the interpolated ones, so an alloy's strains can be out by that much. Two B cations in equal amounts are in rock-salt order, whose gap may be far from a random alloy's. The layers share an AO plane at one interface and a BO₂ plane at the other, and the barriers are the mean of the two. Those planes leave no charge even where the cations' valences differ, so any electron gas is left out.", "definitions": "The barrier for electrons is the second layer's conduction edge less the first's, and that for holes is the first's valence edge less the second's. Of the four methods, the last is the result, and the only one that the check against measurements speaks of. The substrate only sets the lattice in the plane. Strain is positive under tension, against a lattice that in an alloy is interpolated linearly between calculated ones.", "barriers_from_the_first_layer_into_the_second_eV": {"r²SCAN": {"electrons": -1.243, "holes": 1.264}, "HSE06": {"electrons": -1.183, "holes": 1.53}, "dielectric-dependent hybrid": {"electrons": -1.014, "holes": 1.942}, "that hybrid with spin–orbit coupling": {"electrons": -0.418, "holes": 1.9}}, "calculated_alignment": "staggered (type II)", "layers": [{"material": "BiAl₀.₂₅Ga₀.₇₅O₃", "is_an_ordered_model_of_an_alloy": true, "strains_along_the_cell_vectors_in_the_plane_percent": [2.38, 2.38], "principal_strains_in_the_plane_percent": [2.38, 2.38], "strain_along_the_growth_percent": -2.28, "mean_bonds_A": {"Al–O": 1.953, "Ga–O": 2.012}, "mean_B_O_B_angles_degrees": {"in the plane": 154.1, "across the plane": 151.4}, "electronic_permittivity_r2scan": 6.17, "share_of_exact_exchange": 0.162, "orbitals_of_the_edges_r2scan": {"valence": {"O 2s": 0.006, "O 2p": 0.835, "Bi 6s": 0.142, "Bi 6p": 0.009}, "conduction": {"O 2s": 0.119, "O 2p": 0.179, "Bi 6p": 0.697}}, "gap_eV": {"r²SCAN": 2.767, "HSE06": 3.368, "dielectric-dependent hybrid": 3.453, "that hybrid with spin–orbit coupling": 2.899}, "structure_before_relaxing_A": {"symbols": ["O", "O", "O", "O", "O", "O", "O", "O", "O", "O", "O", "O", "Al", "Ga", "Ga", "Ga", "Bi", "Bi", "Bi", "Bi"], "cell": [[5.581, 0.0, 0.0], [0.0, 5.581, 0.0], [0.0, 0.0, 7.600752]], "positions": [[1.255725, 1.534775, -0.190016], [4.046225, 1.255725, 0.190016], [1.534775, 4.325275, -0.190016], [4.325275, 4.046225, 0.190016], [0.279054, 0.0, 1.900188], [2.511446, 2.7905, 1.900188], [1.255725, 1.534775, 3.990392], [4.046225, 1.255725, 3.61036], [1.534775, 4.325275, 3.990392], [4.325275, 4.046225, 3.61036], [-0.279054, 0.0, 5.700564], [3.069554, 2.7905, 5.700564], [0.0, 0.0, 0.0], [2.7905, 2.7905, 0.0], [0.0, 0.0, 3.800376], [2.7905, 2.7905, 3.800376], [2.7905, 0.0, 1.900188], [0.0, 2.7905, 1.900188], [2.7905, 0.0, 5.700564], [0.0, 2.7905, 5.700564]]}, "structure_after_relaxing_A": {"symbols": ["O", "O", "O", "O", "O", "O", "O", "O", "O", "O", "O", "O", "Al", "Ga", "Ga", "Ga", "Bi", "Bi", "Bi", "Bi"], "cell": [[5.581, 0.0, 0.0], [-0.0, 5.581, 0.0], [-0.010331, -0.009343, 7.533004]], "positions": [[1.103534, 1.59376, 7.243622], [4.031081, 1.176374, 0.354156], [1.539589, 4.395283, 7.178848], [4.467136, 3.977897, 0.289381], [0.451534, 0.129908, 1.848763], [2.318911, 2.919368, 1.864169], [1.195132, 1.585384, 4.127235], [3.918685, 1.141764, 3.471504], [1.651985, 4.429893, 4.0615], [4.375537, 3.986273, 3.405769], [5.119136, -0.139251, 5.684241], [3.251758, 2.652289, 5.668835], [-0.0, -0.0, 0.0], [2.7905, 2.7905, -0.0], [-0.005165, -0.004671, 3.766502], [2.785335, 2.785829, 3.766502], [2.836097, -0.251467, 1.923791], [-0.037796, 2.51798, 1.820048], [2.734573, 0.242124, 5.609213], [0.027465, 3.053677, 5.712956]]}}, {"material": "Ba₀.₅Ca₀.₅SnO₃", "is_an_ordered_model_of_an_alloy": true, "strains_along_the_cell_vectors_in_the_plane_percent": [-2.38, -2.38], "principal_strains_in_the_plane_percent": [-2.38, -2.38], "strain_along_the_growth_percent": 3.08, "mean_bonds_A": {"Sn–O": 2.054}, "mean_B_O_B_angles_degrees": {"in the plane": 155.4, "across the plane": 160.0}, "electronic_permittivity_r2scan": 4.09, "share_of_exact_exchange": 0.244, "orbitals_of_the_edges_r2scan": {"valence": {"O 2p": 0.978, "Ba 5p": 0.018}, "conduction": {"O 2s": 0.244, "O 2p": 0.189, "Sn 5s": 0.467, "Ba 5s": 0.006, "Ba 6s": 0.05, "Ca 4s": 0.041}}, "gap_eV": {"r²SCAN": 2.788, "HSE06": 3.714, "dielectric-dependent hybrid": 4.381, "that hybrid with spin–orbit coupling": 4.381}, "structure_before_relaxing_A": {"symbols": ["O", "O", "O", "O", "O", "O", "O", "O", "O", "O", "O", "O", "Sn", "Sn", "Sn", "Sn", "Ba", "Ca", "Ba", "Ca"], "cell": [[5.581, 0.0, 0.0], [0.0, 5.581, 0.0], [0.0, 0.0, 8.203656]], "positions": [[1.255725, 1.534775, -0.205068], [4.046225, 1.255725, 0.205068], [1.534775, 4.325275, -0.205068], [4.325275, 4.046225, 0.205068], [0.279082, 0.0, 2.050914], [2.511418, 2.7905, 2.050914], [1.255725, 1.534775, 4.306896], [4.046225, 1.255725, 3.89676], [1.534775, 4.325275, 4.306896], [4.325275, 4.046225, 3.89676], [-0.279082, 0.0, 6.152742], [3.069582, 2.7905, 6.152742], [0.0, 0.0, 0.0], [2.7905, 2.7905, 0.0], [0.0, 0.0, 4.101828], [2.7905, 2.7905, 4.101828], [2.7905, 0.0, 2.050914], [0.0, 2.7905, 2.050914], [2.7905, 0.0, 6.152742], [0.0, 2.7905, 6.152742]]}, "structure_after_relaxing_A": {"symbols": ["O", "O", "O", "O", "O", "O", "O", "O", "O", "O", "O", "O", "Sn", "Sn", "Sn", "Sn", "Ba", "Ca", "Ba", "Ca"], "cell": [[5.581, 0.0, 0.0], [0.0, 5.581, 0.0], [0.0, 0.0, 8.335099]], "positions": [[1.109654, 1.680869, 7.97053], [3.95929, 1.168778, 0.000193], [1.62171, 4.412222, 8.334906], [4.471346, 3.900131, 0.364569], [0.146008, 0.337903, 2.083775], [2.452429, 2.644756, 2.083775], [1.109654, 1.680869, 4.532119], [3.95929, 1.168778, 4.167357], [1.62171, 4.412222, 4.167743], [4.471346, 3.900131, 3.80298], [5.434992, -0.337903, 6.251325], [3.128571, 2.936244, 6.251325], [0.0, 0.0, -0.0], [2.7905, 2.7905, -0.0], [0.0, 0.0, 4.16755], [2.7905, 2.7905, 4.16755], [2.862834, -0.072364, 2.083775], [0.080857, 2.709619, 2.083775], [2.718166, 0.072364, 6.251325], [-0.080857, 2.871381, 6.251325]]}}], "superlattice": {"thicknesses_A": {"Ba₀.₅Ca₀.₅SnO₃": 22.9, "BiAl₀.₂₅Ga₀.₇₅O₃": 24.5}, "atoms_held": [1, 3, 6, 8, 11, 14, 17, 20, 23, 26, 29, 31, 34, 36, 39, 42, 45, 48, 51, 53, 56, 59, 63, 66, 70, 73, 76, 79, 82, 85, 89, 92, 95, 98, 102, 105, 108, 111, 115, 118], "structure_before_relaxing_A": {"symbols": ["O", "O", "O", "O", "O", "O", "O", "O", "O", "O", "O", "O", "O", "O", "O", "O", "O", "O", "O", "O", "O", "O", "O", "O", "O", "O", "O", "O", "O", "O", "O", "O", "O", "Sn", "Sn", "Sn", "Sn", "Sn", "Sn", "Sn", "Sn", "Sn", "Sn", "Sn", "Ba", "Ba", "Ba", "Ca", "Ca", "Ca", "Ba", "Ba", "Ca", "Ca", "Ca", "O", "O", "O", "O", "O", "O", "O", "O", "O", "O", "O", "O", "O", "O", "O", "O", "O", "O", "O", "O", "O", "O", "O", "O", "O", "O", "O", "O", "O", "O", "O", "O", "O", "O", "O", "O", "O", "O", "O", "Al", "Al", "Al", "Ga", "Ga", "Ga", "Ga", "Ga", "Ga", "Ga", "Ga", "Ga", "Ga", "Bi", "Bi", "Bi", "Bi", "Bi", "Bi", "Bi", "Bi", "Bi", "Bi", "Bi", "Bi", "Bi"], "cell": [[5.581, 0.0, 0.0], [0.0, 5.581, 0.0], [-0.033576, -0.030365, 47.403785]], "positions": [[1.076078, 1.650504, 47.039216], [1.109654, 1.680869, 7.97053], [1.109654, 1.680869, 16.305629], [3.95929, 1.168778, 8.335292], [3.95929, 1.168778, 16.670391], [1.588134, 4.381857, 47.403592], [1.62171, 4.412222, 8.334906], [1.62171, 4.412222, 16.670005], [4.471346, 3.900131, 8.699668], [4.471346, 3.900131, 17.034767], [0.146008, 0.337903, 2.083775], [0.146008, 0.337903, 10.418874], [0.146008, 0.337903, 18.753973], [2.452429, 2.644756, 2.083775], [2.452429, 2.644756, 10.418874], [2.452429, 2.644756, 18.753973], [1.109654, 1.680869, 4.532119], [1.109654, 1.680869, 12.867218], [1.109654, 1.680869, 21.202317], [3.95929, 1.168778, 4.167357], [3.95929, 1.168778, 12.502456], [3.95929, 1.168778, 20.837555], [1.62171, 4.412222, 4.167743], [1.62171, 4.412222, 12.502842], [1.62171, 4.412222, 20.837941], [4.471346, 3.900131, 3.80298], [4.471346, 3.900131, 12.138079], [4.471346, 3.900131, 20.473178], [5.434992, 5.243097, 6.251325], [5.434992, 5.243097, 14.586424], [3.128571, 2.936244, 6.251325], [3.128571, 2.936244, 14.586424], [3.128571, 2.936244, 22.921523], [0.0, 0.0, -0.0], [0.0, 0.0, 8.335099], [0.0, 0.0, 16.670198], [2.7905, 2.7905, 8.335099], [2.7905, 2.7905, 16.670198], [0.0, 0.0, 4.16755], [0.0, 0.0, 12.502649], [0.0, 0.0, 20.837748], [2.7905, 2.7905, 4.16755], [2.7905, 2.7905, 12.502649], [2.7905, 2.7905, 20.837748], [2.862834, 5.508636, 2.083775], [2.862834, 5.508636, 10.418874], [2.862834, 5.508636, 18.753973], [0.080857, 2.709619, 2.083775], [0.080857, 2.709619, 10.418874], [0.080857, 2.709619, 18.753973], [2.718166, 0.072364, 6.251325], [2.718166, 0.072364, 14.586424], [5.500143, 2.871381, 6.251325], [5.500143, 2.871381, 14.586424], [5.500143, 2.871381, 22.921523], [1.111282, 1.600767, 24.515391], [1.100951, 1.591424, 32.048395], [1.09062, 1.582081, 39.581399], [4.028498, 1.174038, 25.158929], [4.018167, 1.164695, 32.691933], [4.007836, 1.155352, 40.224937], [4.031081, 1.176374, 0.354156], [1.547337, 4.40229, 24.450617], [1.537006, 4.392947, 31.983621], [1.526675, 4.383604, 39.516625], [4.464553, 3.975561, 25.094154], [4.454222, 3.966218, 32.627158], [4.443891, 3.956875, 40.160162], [4.467136, 3.977897, 0.289381], [0.448951, 0.127572, 26.653536], [0.43862, 0.118229, 34.18654], [0.428289, 0.108886, 41.719544], [2.316328, 2.917032, 26.668942], [2.305997, 2.907689, 34.201946], [2.295666, 2.898346, 41.73495], [1.192549, 1.583048, 28.932008], [1.182218, 1.573705, 36.465012], [1.171887, 1.564362, 43.998016], [3.916102, 1.139428, 28.276277], [3.905771, 1.130085, 35.809281], [3.89544, 1.120742, 43.342285], [1.649402, 4.427557, 28.866273], [1.639071, 4.418214, 36.399277], [1.62874, 4.408871, 43.932281], [4.372954, 3.983937, 28.210542], [4.362623, 3.974594, 35.743546], [4.352292, 3.965251, 43.27655], [5.126884, 5.448756, 22.95601], [5.116553, 5.439413, 30.489014], [5.106222, 5.43007, 38.022018], [5.095891, 5.420727, 45.555022], [3.249175, 2.649953, 30.473608], [3.238844, 2.64061, 38.006612], [3.228513, 2.631267, 45.539616], [-0.002583, -0.002336, 24.804773], [-0.012914, -0.011679, 32.337777], [-0.023245, -0.021022, 39.870781], [2.787917, 2.788164, 24.804773], [2.777586, 2.778821, 32.337777], [2.767255, 2.769478, 39.870781], [2.7905, 2.7905, 0.0], [-0.007748, -0.007007, 28.571275], [-0.018079, -0.01635, 36.104279], [-0.02841, -0.025693, 43.637283], [2.782752, 2.783493, 28.571275], [2.772421, 2.77415, 36.104279], [2.76209, 2.764807, 43.637283], [2.833514, 5.327197, 26.728564], [2.823183, 5.317854, 34.261568], [2.812852, 5.308511, 41.794572], [5.540621, 2.515644, 26.624821], [5.53029, 2.506301, 34.157825], [5.519959, 2.496958, 41.690829], [2.742321, 0.249131, 22.880982], [2.73199, 0.239788, 30.413986], [2.721659, 0.230445, 37.94699], [2.711328, 0.221102, 45.479994], [0.024882, 3.051341, 30.517729], [0.014551, 3.041998, 38.050733], [0.00422, 3.032655, 45.583737]]}, "structure_after_relaxing_A": {"symbols": ["O", "O", "O", "O", "O", "O", "O", "O", "O", "O", "O", "O", "O", "O", "O", "O", "O", "O", "O", "O", "O", "O", "O", "O", "O", "O", "O", "O", "O", "O", "O", "O", "O", "Sn", "Sn", "Sn", "Sn", "Sn", "Sn", "Sn", "Sn", "Sn", "Sn", "Sn", "Ba", "Ba", "Ba", "Ca", "Ca", "Ca", "Ba", "Ba", "Ca", "Ca", "Ca", "O", "O", "O", "O", "O", "O", "O", "O", "O", "O", "O", "O", "O", "O", "O", "O", "O", "O", "O", "O", "O", "O", "O", "O", "O", "O", "O", "O", "O", "O", "O", "O", "O", "O", "O", "O", "O", "O", "O", "Al", "Al", "Al", "Ga", "Ga", "Ga", "Ga", "Ga", "Ga", "Ga", "Ga", "Ga", "Ga", "Bi", "Bi", "Bi", "Bi", "Bi", "Bi", "Bi", "Bi", "Bi", "Bi", "Bi", "Bi", "Bi"], "cell": [[5.581, 0.0, 0.0], [0.0, 5.581, 0.0], [-0.033576, -0.030365, 47.403785]], "positions": [[1.300839, 1.485743, 47.132534], [1.109654, 1.680869, 7.97053], [1.092541, 1.678086, 16.309302], [3.95929, 1.168778, 8.335292], [3.944878, 1.167989, 16.715208], [1.657738, 4.339093, 47.24672], [1.62171, 4.412222, 8.334906], [1.607155, 4.408731, 16.638218], [4.471346, 3.900131, 8.699668], [4.454121, 3.896513, 17.016663], [0.182466, 0.300149, 2.159942], [0.146008, 0.337903, 10.418874], [0.155534, 0.303795, 18.74755], [2.401283, 2.704395, 2.109389], [2.452429, 2.644756, 10.418874], [2.405635, 2.692131, 18.748372], [1.086835, 1.68808, 4.55832], [1.109654, 1.680869, 12.867218], [1.072329, 1.718036, 21.141209], [3.952022, 1.180257, 4.132183], [3.95929, 1.168778, 12.502456], [3.868509, 1.093607, 20.79504], [1.607809, 4.418927, 4.22808], [1.62171, 4.412222, 12.502842], [1.646641, 4.449604, 21.084805], [4.453765, 3.908185, 3.851136], [4.471346, 3.900131, 12.138079], [4.499116, 3.876424, 20.417325], [5.414868, 5.25207, 6.274734], [5.434992, 5.243097, 14.586424], [3.129606, 2.927002, 6.26029], [3.128571, 2.936244, 14.586424], [3.210083, 2.674218, 22.840506], [0.015753, -0.012898, 0.138588], [0.0, 0.0, 8.335099], [-0.014118, -0.009585, 16.665927], [2.7905, 2.7905, 8.335099], [2.773407, 2.790633, 16.663872], [-0.014246, -0.004232, 4.215888], [0.0, 0.0, 12.502649], [0.000353, 0.014654, 20.833125], [2.767453, 2.79624, 4.173891], [2.7905, 2.7905, 12.502649], [2.792103, 2.808338, 20.815407], [2.84033, 5.502091, 2.075597], [2.862834, 5.508636, 10.418874], [2.83109, 5.488221, 18.767894], [0.035131, 2.671263, 2.190704], [0.080857, 2.709619, 10.418874], [0.046094, 2.671577, 18.710968], [2.717975, 0.079926, 6.25613], [2.718166, 0.072364, 14.586424], [5.494557, 2.881352, 6.269209], [5.500143, 2.871381, 14.586424], [5.651358, 3.008935, 22.915534], [1.07931, 1.580935, 24.522493], [1.100951, 1.591424, 32.048395], [1.178292, 1.534723, 39.541122], [3.925155, 1.178419, 24.868452], [4.018167, 1.164695, 32.691933], [4.094957, 1.22239, 40.208328], [3.991654, 1.207686, 0.127052], [1.508891, 4.36884, 24.455053], [1.537006, 4.392947, 31.983621], [1.570627, 4.394299, 39.561389], [4.336963, 4.107305, 25.025248], [4.454222, 3.966218, 32.627158], [4.473608, 3.962837, 40.12037], [4.516797, 3.841077, 0.421531], [0.070763, 0.190794, 26.596946], [0.43862, 0.118229, 34.18654], [0.42672, 0.054421, 41.693239], [2.402887, 2.838673, 26.626539], [2.305997, 2.907689, 34.201946], [2.488308, 2.953671, 41.734415], [1.104514, 1.645834, 28.715744], [1.182218, 1.573705, 36.465012], [1.240648, 1.510014, 44.011132], [3.887079, 1.148222, 28.389588], [3.905771, 1.130085, 35.809281], [4.033928, 1.195391, 43.324808], [1.533736, 4.342848, 28.900841], [1.639071, 4.418214, 36.399277], [1.698261, 4.440693, 43.797698], [4.306664, 4.075005, 28.214232], [4.362623, 3.974594, 35.743546], [4.492022, 3.867246, 43.435189], [5.148258, 5.403115, 22.86016], [5.136334, 5.490649, 30.500407], [5.106222, 5.43007, 38.022018], [5.224681, 5.289813, 45.517462], [3.124884, 2.598952, 30.458229], [3.238844, 2.64061, 38.006612], [3.179712, 2.68892, 45.544501], [0.08509, -0.044344, 24.693549], [-0.012914, -0.011679, 32.337777], [-0.034845, -0.011405, 39.854574], [2.801483, 2.898864, 24.725269], [2.777586, 2.778821, 32.337777], [2.744487, 2.752117, 39.844263], [2.822425, 2.811578, 0.176022], [0.063497, -0.002608, 28.589659], [-0.018079, -0.01635, 36.104279], [-0.025195, -0.03235, 43.595065], [2.840203, 2.828262, 28.53601], [2.772421, 2.77415, 36.104279], [2.710524, 2.759487, 43.651165], [3.238693, 5.361154, 26.641841], [2.823183, 5.317854, 34.261568], [2.609624, 5.241528, 41.794726], [5.828403, 2.457684, 26.587922], [5.53029, 2.506301, 34.157825], [5.301453, 2.498082, 41.691137], [2.931154, 0.332772, 23.031911], [2.927824, 0.298975, 30.374755], [2.721659, 0.230445, 37.94699], [2.625281, 0.331324, 45.591178], [0.222299, 3.07592, 30.502745], [0.014551, 3.041998, 38.050733], [-0.211359, 3.013967, 45.479082]]}}, "run_times": ["r²SCAN relaxation of a strained layer in the DFT code, 4 runs (20 atoms): 45 to 121 s each on 16 vCPUs (Intel Xeon).", "r²SCAN bands and permittivity of a strained layer in the DFT code, 2 runs (20 atoms): 60 to 327 s each on 16 vCPUs (AMD EPYC, Intel Xeon).", "r²SCAN, HSE06, dielectric-dependent hybrid and spin–orbit levels of a strained layer in the DFT code, 2 runs (20 atoms): 231 to 338 s each on 16 vCPUs (Intel Xeon).", "r²SCAN relaxation of the superlattice (120 atoms): 272 s on 16 vCPUs (AMD EPYC)."]}